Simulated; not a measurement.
{"formula": "Ni3Mo2O8(SeO3)", "space_group": "P-1", "property": "magnetic ground state among collinear orders", "method": {"name": "r²SCAN+U (U = 2.4 eV on Ni and 2.7 eV on Mo)", "program": "dft", "known_error": "On oxides and halides with a U in our tests, it told rightly whether a magnet has a net moment or is an antiferromagnet in 158 of 184, missed measured ordered moments by 0.3 μB on average, and gave an order to 10 of 11 that really have none. Its competing phases and elements may have used one too. Put on one zero, their energies agreed within 0.13 meV per atom in nine of ten, but about one magnetic run in fifty ended in another state."}, "notes": ["The moments are spins alone, and a site's is that within a sphere whose radius is about 0.4 of its atom's shortest bond.", "A label such as Ni1 counts that element's sites, in the structure's order.", "In our tests on oxides of divalent Mn or Ni, the gap in r²SCAN with a U was mostly too narrow, by up to 1.8 eV."], "caution": "Some of these results are doubtful; see the notes after them.", "values": {"magnetic_order": "ferromagnetic", "kind_of_order_is_decided_in_this_method": false, "net_moment_μB_per_formula_unit": 6.0, "magnetisation_T": 0.35, "site_moments_μB": {"Ni1": 1.69, "Ni2": 1.69, "Ni3": 1.69, "Mo1": 0.03, "Mo2": 0.03, "O1": 0.08, "O2": 0.03, "O3": 0.06, "O5": 0.04, "O6": 0.05, "O7": 0.1, "O8": 0.04, "O9": 0.07, "O10": 0.03, "O11": 0.03}, "list_of_orders": [{"order": "spins opposed in none of the Ni1–Ni2 pairs at 3.03 Å, none of the Ni3–Ni3 pairs at 4.66 Å, all at 4.69 Å and all of the Ni2–Ni2 pairs at 4.88 Å", "energy_meV_per_magnetic_atom": -0.7}, {"order": "spins opposed in none of the Ni1–Ni2 pairs at 3.03 Å, all of the Ni3–Ni3 pairs at 4.66 Å, none at 4.69 Å and all of the Ni2–Ni2 pairs at 4.88 Å", "energy_meV_per_magnetic_atom": -0.6}, {"order": "spins opposed in none of the Ni1–Ni2 pairs at 3.03 Å, none of the Ni3–Ni3 pairs at 4.66 Å, none at 4.69 Å and all of the Ni2–Ni2 pairs at 4.88 Å", "energy_meV_per_magnetic_atom": -0.6}, {"order": "parallel spins", "energy_meV_per_magnetic_atom": 0}, {"order": "spins opposed in all of the Ni1–Ni2 pairs at 3.03 Å, all of the Ni3–Ni3 pairs at 4.66 Å, none at 4.69 Å and all of the Ni2–Ni2 pairs at 4.88 Å", "energy_meV_per_magnetic_atom": 0.3}]}, "structure": {"cell": {"a": 6.47, "b": 6.474, "c": 9.998, "alpha": 74.05, "beta": 86.36, "gamma": 84.83}, "sites": [["Ni", "2i", 0.037, 0.3052, 0.1268], ["Ni", "2i", 0.2281, 0.6858, 0.6135], ["Ni", "2i", 0.3317, 0.322, 0.8699], ["Mo", "2i", 0.1126, 0.711, 0.2331], ["Mo", "2i", 0.2146, 0.2842, 0.4993], ["Se", "2i", 0.4679, 0.8559, 0.8196], ["O", "2i", 0.0108, 0.3621, 0.9124], ["O", "2i", 0.066, 0.9871, 0.1908], ["O", "2i", 0.086, 0.3432, 0.3248], ["O", "2i", 0.1248, 0.6506, 0.4343], ["O", "2i", 0.203, 0.0079, 0.557], ["O", "2i", 0.2177, 0.3515, 0.6736], ["O", "2i", 0.2837, 0.6668, 0.816], ["O", "2i", 0.3317, 0.9944, 0.9163], ["O", "2i", 0.3543, 0.3084, 0.0713], ["O", "2i", 0.3736, 0.6702, 0.1951], ["O", "2i", 0.4706, 0.3191, 0.4436]], "relaxed_in": "r²SCAN+U (U = 2.4 eV on Ni and 2.7 eV on Mo)", "starting_structure": "a measured one from the Crystallography Open Database"}, "ground_state": {"method": "r²SCAN+U", "program": "dft", "energy_above_hull_meV_per_atom": 0}, "notes_on_the_results": {"notes": ["By their coarse meshes of k-points, the list's energies can be several meV off.", "The magnetic order is undecided, since the lowest states are too close to rank with confidence. One of them has opposed spins and no net moment, and the values are for another.", "No state is clearly lower than this one, of those found from 42 collinear starts. The list's distances and energies, per Ni, are from rougher runs with fewer k-points, on the structure relaxed from parallel spins. With the full k-points, and relaxed only where that promised a gain, the best other state lies 0.7 meV per Ni lower. That is so slight that parallel spins are shown by convention. The gap depends on the order: in r²SCAN+U and on the same k-points, another state, with opposed spins and no net moment, has a gap that is 0.14 eV wider. In the rougher runs, an opposed order at −0.3 meV per Ni has a gap in r²SCAN+U that is 0.20 eV wider than parallel spins'. The list leaves out further states, from −0.5 up."]}}